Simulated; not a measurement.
{"material": "amorphous Ta₀.₈Mg₀.₂O₂.₂ on GaN", "family": "amorphous insulators on GaN and silicon carbide", "design": {"channel": "GaN", "host": "Ta", "guest": "Mg", "share": 0.2, "nitrogen": 0}, "what": "one periodic stack of amorphous Ta₀.₈Mg₀.₂O₂.₂ and GaN(0001), with two interfaces", "formula": "Ga120Mg7Ta28H18N120O86", "method": "Quenched from the melt with the learned potential PET-MAD, and partly relaxed in r²SCAN with the channel's inner planes held. The barriers use this stack's line-up, HSE06 edges for the channel, and dielectric-dependent PBE0 edges for the vibrating glass. The channel is two mirrored halves, whose backs are capped with hydrogen and face each other across a gap.", "check_against_measurements": {"summary": "Barriers for holes were compared with 18 photoemission values from three groups, mostly of simple oxides on GaN. A change of insulator within one group's values was 0.63 eV off, against 1.03 eV for predicting no change, but among the metal oxides alone it was hardly better than predicting no change. Barriers for electrons failed the same check (1.6 eV off, no better than no change), and oxynitrides, the interface's own dipole and the other properties are unchecked.", "properties": {"barrier for holes": {"bar": "missed, with an error in a change of 0.63 eV, where 0.5 was allowed and predicting no change gives 1.03", "least_change_taken_as_resolved": "0.65 eV"}}, "failed": {"barrier for electrons": "an error in a change of 1.63 eV, against a bar of 0.50 and 1.60 for predicting no change"}}, "known_limit": "Against 12 measured cases on GaN and SiC, ten of this method's conduction edges were within about 0.8 eV, as often high as low. MgO's was about 3 eV too low, and that of an oxide of Al and Ti 1.5 eV too high. So a change in the barrier for electrons between insulators was no better than predicting none.", "caveats": ["By our own rule, a cell is partly crystallised if its cations' strongest Bragg peak is over half a perfect crystal's. Glassy ones have 0.15 to 0.4 of it, and some lie between.", "The hybrid's gaps of these glasses can miss those of real films by about 2 eV either way. Silica's is 9.9 eV against a measured 8.9 (Afanas'ev and Stesmans, 2000), and MgO's barriers on GaN are 2.3 eV for holes and 0.1 for electrons, against a measured 1.2 and 2.8 (Supardan and colleagues, 2019)."], "against_photoemission": "This very pair wasn't compared. In the check's Ta₂O₅ on GaN, the insulator's conduction edge over the channel's valence edge is 0.78 eV above one group's measured value, and the barrier for holes is 0.44 eV above one group's measured value. This design may miss by another amount.", "quench_ps": 14.1, "partly_crystallised": false, "strongest_bragg_peak_of_the_cations": 0.329, "barriers_ev": {"electrons": 1.425, "holes": 1.331}, "r2scan_gap_at_one_k_point_ev": 2.293, "largest_force_left_ev_angstrom": 0.053, "structure_from_learned_potential": {"lattice_angstrom": [[9.567, 5.524, 0.0], [-9.567, 5.524, 0.0], [0.0, 0.0, 47.041]], "sites_fractional": [["Ga", 0.9972, 0.5009, 0.5956], ["Ga", 0.166, 0.8389, 0.5929], ["Ga", 0.9998, 0.0024, 0.5965], ["Ga", 0.1679, 0.3342, 0.5969], ["Ga", 0.3323, 0.6683, 0.5957], ["Ga", 0.3351, 0.169, 0.5959], ["Ga", 0.5011, 0.5014, 0.5949], ["Ga", 0.6658, 0.8376, 0.5934], ["Ga", 0.4986, 0.0016, 0.596], ["Ga", 0.6658, 0.3341, 0.5962], ["Ga", 0.8341, 0.6733, 0.5977], ["Ga", 0.8373, 0.1693, 0.5973], ["N", 0.1652, 0.6682, 0.582], ["N", 0.3345, 0.0042, 0.5817], ["N", 0.1676, 0.168, 0.583], ["N", 0.3325, 0.5017, 0.583], ["N", 0.4968, 0.835, 0.5825], ["N", 0.5012, 0.3349, 0.582], ["N", 0.666, 0.6686, 0.5825], ["N", 0.8347, 0.0041, 0.5818], ["N", 0.6696, 0.1678, 0.5834], ["N", 0.8308, 0.5037, 0.5838], ["N", 0.9979, 0.8364, 0.582], ["N", 0.0032, 0.3374, 0.583], ["Ga", 0.1664, 0.6664, 0.5409], ["Ga", 0.334, 0.0011, 0.5407], ["Ga", 0.1667, 0.1666, 0.5414], ["Ga", 0.3328, 0.4999, 0.5413], ["Ga", 0.4992, 0.8336, 0.5409], ["Ga", 0.5002, 0.3332, 0.5409], ["Ga", 0.667, 0.6665, 0.5411], ["Ga", 0.8343, 0.0014, 0.5409], ["Ga", 0.6677, 0.1668, 0.5417], ["Ga", 0.8328, 0.5008, 0.5417], ["Ga", 0.9989, 0.8337, 0.5409], ["Ga", 0.0005, 0.3336, 0.5415], ["N", 0.0, 0.5, 0.5276], ["N", 0.1667, 0.8333, 0.5276], ["N", 0.0, 0.0, 0.5276], ["N", 0.1667, 0.3333, 0.5276], ["N", 0.3333, 0.6667, 0.5276], ["N", 0.3333, 0.1667, 0.5276], ["N", 0.5, 0.5, 0.5276], ["N", 0.6667, 0.8333, 0.5276], ["N", 0.5, 0.0, 0.5276], ["N", 0.6667, 0.3333, 0.5276], ["N", 0.8333, 0.6667, 0.5276], ["N", 0.8333, 0.1667, 0.5276], ["Ga", 0.0, 0.5, 0.486], ["Ga", 0.1667, 0.8333, 0.486], ["Ga", 0.0, 0.0, 0.486], ["Ga", 0.1667, 0.3333, 0.486], ["Ga", 0.3333, 0.6667, 0.486], ["Ga", 0.3333, 0.1667, 0.486], ["Ga", 0.5, 0.5, 0.486], ["Ga", 0.6667, 0.8333, 0.486], ["Ga", 0.5, 0.0, 0.486], ["Ga", 0.6667, 0.3333, 0.486], ["Ga", 0.8333, 0.6667, 0.486], ["Ga", 0.8333, 0.1667, 0.486], ["N", 0.1667, 0.6667, 0.4724], ["N", 0.3333, 1.0, 0.4724], ["N", 0.1667, 0.1667, 0.4724], ["N", 0.3333, 0.5, 0.4724], ["N", 0.5, 0.8333, 0.4724], ["N", 0.5, 0.3333, 0.4724], ["N", 0.6667, 0.6667, 0.4724], ["N", 0.8333, 1.0, 0.4724], ["N", 0.6667, 0.1667, 0.4724], ["N", 0.8333, 0.5, 0.4724], ["N", 0.0, 0.8333, 0.4724], ["N", 1.0, 0.3333, 0.4724], ["Ga", 0.1667, 0.6667, 0.4308], ["Ga", 0.3333, 1.0, 0.4308], ["Ga", 0.1667, 0.1667, 0.4308], ["Ga", 0.3333, 0.5, 0.4308], ["Ga", 0.5, 0.8333, 0.4308], ["Ga", 0.5, 0.3333, 0.4308], ["Ga", 0.6667, 0.6667, 0.4308], ["Ga", 0.8333, 1.0, 0.4308], ["Ga", 0.6667, 0.1667, 0.4308], ["Ga", 0.8333, 0.5, 0.4308], ["Ga", 0.0, 0.8333, 0.4308], ["Ga", 1.0, 0.3333, 0.4308], ["N", 0.0, 0.5, 0.4172], ["N", 0.1667, 0.8333, 0.4172], ["N", 0.0, 0.0, 0.4172], ["N", 0.1667, 0.3333, 0.4172], ["N", 0.3333, 0.6667, 0.4172], ["N", 0.3333, 0.1667, 0.4172], ["N", 0.5, 0.5, 0.4172], ["N", 0.6667, 0.8333, 0.4172], ["N", 0.5, 0.0, 0.4172], ["N", 0.6667, 0.3333, 0.4172], ["N", 0.8333, 0.6667, 0.4172], ["N", 0.8333, 0.1667, 0.4172], ["Ga", 0.0, 0.5, 0.3756], ["Ga", 0.1667, 0.8333, 0.3756], ["Ga", 0.0, 0.0, 0.3756], ["Ga", 0.1667, 0.3333, 0.3756], ["Ga", 0.3333, 0.6667, 0.3756], ["Ga", 0.3333, 0.1667, 0.3756], ["Ga", 0.5, 0.5, 0.3756], ["Ga", 0.6667, 0.8333, 0.3756], ["Ga", 0.5, 0.0, 0.3756], ["Ga", 0.6667, 0.3333, 0.3756], ["Ga", 0.8333, 0.6667, 0.3756], ["Ga", 0.8333, 0.1667, 0.3756], ["N", 0.1667, 0.6667, 0.362], ["N", 0.3333, 1.0, 0.362], ["N", 0.1667, 0.1667, 0.362], ["N", 0.3333, 0.5, 0.362], ["N", 0.5, 0.8333, 0.362], ["N", 0.5, 0.3333, 0.362], ["N", 0.6667, 0.6667, 0.362], ["N", 0.8333, 1.0, 0.362], ["N", 0.6667, 0.1667, 0.362], ["N", 0.8333, 0.5, 0.362], ["N", 0.0, 0.8333, 0.362], ["N", 1.0, 0.3333, 0.362], ["H", 0.3333, 1.0, 0.3403], ["H", 0.1667, 0.1667, 0.3403], ["H", 0.3333, 0.5, 0.3403], ["H", 0.5, 0.8333, 0.3403], ["H", 0.6667, 0.6667, 0.3403], ["H", 0.6667, 0.1667, 0.3403], ["H", 0.8333, 0.5, 0.3403], ["H", 0.0, 0.8333, 0.3403], ["H", 1.0, 0.3333, 0.3403], ["Ga", 0.0032, 0.5015, 0.0009], ["Ga", 0.1723, 0.8376, 0.9999], ["Ga", 0.9977, 0.0065, 0.9978], ["Ga", 0.1692, 0.3395, 0.0023], ["Ga", 0.3354, 0.6667, 0.9997], ["Ga", 0.3354, 0.1671, 0.9991], ["Ga", 0.4993, 0.5, 0.0009], ["Ga", 0.6659, 0.831, 0.9997], ["Ga", 0.5039, 0.0012, 0.0019], ["Ga", 0.6672, 0.3315, 0.0007], ["Ga", 0.8398, 0.6701, 0.0018], ["Ga", 0.8323, 0.1677, 0.9998], ["N", 0.1699, 0.6691, 0.0141], ["N", 0.3368, 0.0032, 0.0138], ["N", 0.1671, 0.1686, 0.0123], ["N", 0.3356, 0.5032, 0.0153], ["N", 0.5014, 0.832, 0.014], ["N", 0.5002, 0.3332, 0.0133], ["N", 0.6698, 0.6662, 0.0139], ["N", 0.8307, 1.0, 0.0132], ["N", 0.6691, 0.1673, 0.0151], ["N", 0.8346, 0.4996, 0.0137], ["N", 0.0067, 0.8441, 0.0133], ["N", 0.9971, 0.3324, 0.0143], ["Ga", 0.1677, 0.6672, 0.0552], ["Ga", 0.3336, 0.0004, 0.0551], ["Ga", 0.1665, 0.1661, 0.0545], ["Ga", 0.3339, 0.5011, 0.0558], ["Ga", 0.5002, 0.8326, 0.0552], ["Ga", 0.4999, 0.3331, 0.0549], ["Ga", 0.667, 0.6667, 0.0552], ["Ga", 0.833, 0.9999, 0.0547], ["Ga", 0.6675, 0.1668, 0.0557], ["Ga", 0.8335, 0.4996, 0.0552], ["Ga", 0.0017, 0.8358, 0.0548], ["Ga", 0.9989, 0.333, 0.0555], ["N", 0.0, 0.5, 0.0688], ["N", 0.1667, 0.8333, 0.0688], ["N", 0.0, 0.0, 0.0688], ["N", 0.1667, 0.3333, 0.0688], ["N", 0.3333, 0.6667, 0.0688], ["N", 0.3333, 0.1667, 0.0688], ["N", 0.5, 0.5, 0.0688], ["N", 0.6667, 0.8333, 0.0688], ["N", 0.5, 0.0, 0.0688], ["N", 0.6667, 0.3333, 0.0688], ["N", 0.8333, 0.6667, 0.0688], ["N", 0.8333, 0.1667, 0.0688], ["Ga", 0.0, 0.5, 0.1104], ["Ga", 0.1667, 0.8333, 0.1104], ["Ga", 0.0, 0.0, 0.1104], ["Ga", 0.1667, 0.3333, 0.1104], ["Ga", 0.3333, 0.6667, 0.1104], ["Ga", 0.3333, 0.1667, 0.1104], ["Ga", 0.5, 0.5, 0.1104], ["Ga", 0.6667, 0.8333, 0.1104], ["Ga", 0.5, 0.0, 0.1104], ["Ga", 0.6667, 0.3333, 0.1104], ["Ga", 0.8333, 0.6667, 0.1104], ["Ga", 0.8333, 0.1667, 0.1104], ["N", 0.1667, 0.6667, 0.124], ["N", 0.3333, 1.0, 0.124], ["N", 0.1667, 0.1667, 0.124], ["N", 0.3333, 0.5, 0.124], ["N", 0.5, 0.8333, 0.124], ["N", 0.5, 0.3333, 0.124], ["N", 0.6667, 0.6667, 0.124], ["N", 0.8333, 1.0, 0.124], ["N", 0.6667, 0.1667, 0.124], ["N", 0.8333, 0.5, 0.124], ["N", 0.0, 0.8333, 0.124], ["N", 1.0, 0.3333, 0.124], ["Ga", 0.1667, 0.6667, 0.1656], ["Ga", 0.3333, 1.0, 0.1656], ["Ga", 0.1667, 0.1667, 0.1656], ["Ga", 0.3333, 0.5, 0.1656], ["Ga", 0.5, 0.8333, 0.1656], ["Ga", 0.5, 0.3333, 0.1656], ["Ga", 0.6667, 0.6667, 0.1656], ["Ga", 0.8333, 1.0, 0.1656], ["Ga", 0.6667, 0.1667, 0.1656], ["Ga", 0.8333, 0.5, 0.1656], ["Ga", 0.0, 0.8333, 0.1656], ["Ga", 1.0, 0.3333, 0.1656], ["N", 0.0, 0.5, 0.1792], ["N", 0.1667, 0.8333, 0.1792], ["N", 0.0, 0.0, 0.1792], ["N", 0.1667, 0.3333, 0.1792], ["N", 0.3333, 0.6667, 0.1792], ["N", 0.3333, 0.1667, 0.1792], ["N", 0.5, 0.5, 0.1792], ["N", 0.6667, 0.8333, 0.1792], ["N", 0.5, 0.0, 0.1792], ["N", 0.6667, 0.3333, 0.1792], ["N", 0.8333, 0.6667, 0.1792], ["N", 0.8333, 0.1667, 0.1792], ["Ga", 0.0, 0.5, 0.2208], ["Ga", 0.1667, 0.8333, 0.2208], ["Ga", 0.0, 0.0, 0.2208], ["Ga", 0.1667, 0.3333, 0.2208], ["Ga", 0.3333, 0.6667, 0.2208], ["Ga", 0.3333, 0.1667, 0.2208], ["Ga", 0.5, 0.5, 0.2208], ["Ga", 0.6667, 0.8333, 0.2208], ["Ga", 0.5, 0.0, 0.2208], ["Ga", 0.6667, 0.3333, 0.2208], ["Ga", 0.8333, 0.6667, 0.2208], ["Ga", 0.8333, 0.1667, 0.2208], ["N", 0.1667, 0.6667, 0.2345], ["N", 0.3333, 1.0, 0.2345], ["N", 0.1667, 0.1667, 0.2345], ["N", 0.3333, 0.5, 0.2345], ["N", 0.5, 0.8333, 0.2345], ["N", 0.5, 0.3333, 0.2345], ["N", 0.6667, 0.6667, 0.2345], ["N", 0.8333, 1.0, 0.2345], ["N", 0.6667, 0.1667, 0.2345], ["N", 0.8333, 0.5, 0.2345], ["N", 0.0, 0.8333, 0.2345], ["N", 1.0, 0.3333, 0.2345], ["H", 0.3333, 1.0, 0.2561], ["H", 0.1667, 0.1667, 0.2561], ["H", 0.3333, 0.5, 0.2561], ["H", 0.5, 0.8333, 0.2561], ["H", 0.6667, 0.6667, 0.2561], ["H", 0.6667, 0.1667, 0.2561], ["H", 0.8333, 0.5, 0.2561], ["H", 0.0, 0.8333, 0.2561], ["H", 1.0, 0.3333, 0.2561], ["Ta", 0.498, 0.6705, 0.7013], ["Ta", 0.5036, 0.6556, 0.7768], ["O", 0.5091, 0.7922, 0.9113], ["O", 0.1864, 0.347, 0.7498], ["O", 0.9803, 0.0046, 0.6353], ["O", 0.9574, 0.0212, 0.9588], ["O", 0.4709, 0.3544, 0.91], ["O", 0.1814, 0.3111, 0.6369], ["O", 0.4888, 0.0225, 0.9128], ["O", 0.6139, 0.8809, 0.7713], ["O", 0.4757, 0.5059, 0.9628], ["Ta", 0.947, 0.1443, 0.9288], ["O", 0.0135, 0.3408, 0.9165], ["Ta", 0.8062, 0.9871, 0.7711], ["O", 0.4467, 0.2713, 0.6835], ["O", 0.8227, 0.1699, 0.9595], ["Ta", 0.036, 0.9199, 0.883], ["O", 0.8843, 0.1953, 0.6353], ["O", 0.6744, 0.8606, 0.6323], ["O", 0.3272, 0.153, 0.9599], ["O", 0.7971, 0.0529, 0.7318], ["O", 0.1597, 0.3788, 0.9652], ["Ta", 0.8964, 0.3645, 0.7682], ["O", 0.1815, 0.1834, 0.6819], ["O", 0.3128, 0.9879, 0.8403], ["Ta", 0.5828, 0.9875, 0.8807], ["O", 0.5796, 0.111, 0.8553], ["Mg", 0.8379, 0.8178, 0.9402], ["O", 0.5028, 0.8453, 0.6944], ["O", 0.3287, 0.5273, 0.9145], ["O", 0.0646, 0.466, 0.7954], ["O", 0.7893, 0.6592, 0.8224], ["Ta", 0.0736, 0.4292, 0.8335], ["O", 0.4787, 0.4762, 0.6337], ["O", 0.8196, 0.4487, 0.7902], ["Ta", 0.2335, 0.7962, 0.8455], ["O", 0.006, 0.8297, 0.9192], ["O", 0.522, 0.9999, 0.9632], ["Mg", 0.056, 0.9368, 0.7586], ["O", 0.6658, 0.6319, 0.9199], ["O", 0.3572, 0.1862, 0.6354], ["O", 0.6613, 0.8, 0.9604], ["O", 0.1621, 0.8337, 0.6322], ["O", 0.1552, 0.2265, 0.9238], ["O", 0.8871, 0.6953, 0.9642], ["O", 0.1781, 0.7488, 0.8087], ["Ta", 0.6964, 0.7619, 0.8461], ["O", 0.1679, 0.7229, 0.6881], ["O", 0.7184, 0.495, 0.8683], ["O", 0.0045, 0.5258, 0.635], ["O", 0.6883, 0.9187, 0.8603], ["Ta", 0.2634, 0.1092, 0.7075], ["O", 0.3108, 0.642, 0.7181], ["Mg", 0.44, 0.9008, 0.7732], ["O", 0.6669, 0.7226, 0.6824], ["Ta", 0.0276, 0.6853, 0.9391], ["Ta", 0.0257, 0.1261, 0.8227], ["O", 0.1089, 0.9543, 0.7199], ["O", 0.347, 0.1896, 0.801], ["O", 0.0294, 0.495, 0.7436], ["Ta", 0.2636, 0.2831, 0.7759], ["O", 0.9365, 0.0114, 0.9027], ["O", 0.8685, 0.5484, 0.9181], ["O", 0.7461, 0.272, 0.7402], ["Ta", 0.6734, 0.1083, 0.7193], ["O", 0.6571, 0.2947, 0.9627], ["O", 0.6516, 0.1603, 0.6828], ["O", 0.1726, 0.6653, 0.9183], ["O", 0.2524, 0.8195, 0.7485], ["O", 0.4077, 0.832, 0.8641], ["O", 0.0878, 0.0496, 0.8492], ["O", 0.5455, 0.633, 0.8646], ["O", 0.0307, 0.5311, 0.9618], ["O", 0.8568, 0.8009, 0.8685], ["O", 0.3509, 0.6714, 0.9601], ["O", 0.6709, 0.2877, 0.9094], ["Ta", 0.1584, 0.6833, 0.649], ["O", 0.309, 0.6706, 0.6353], ["Ta", 0.3059, 0.2012, 0.9233], ["O", 0.3514, 0.0057, 0.6921], ["O", 0.8351, 0.7179, 0.6356], ["Ta", 0.1638, 0.4916, 0.9356], ["Mg", 0.3879, 0.6509, 0.8795], ["O", 0.1768, 0.3183, 0.8122], ["Ta", 0.3525, 0.3444, 0.6583], ["O", 0.4299, 0.463, 0.7816], ["Mg", 0.1472, 0.4422, 0.719], ["Ta", 0.9999, 0.1828, 0.6626], ["Ta", 0.6503, 0.1537, 0.9384], ["Ta", 0.5166, 0.6529, 0.9368], ["O", 0.5587, 0.6582, 0.7373], ["O", 0.8451, 0.9774, 0.8128], ["O", 0.3782, 0.4871, 0.6861], ["Ta", 0.8034, 0.8501, 0.6545], ["O", 0.1909, 0.8281, 0.961], ["O", 0.6012, 0.7167, 0.8099], ["O", 0.2323, 0.0549, 0.8974], ["O", 0.3575, 0.6869, 0.7802], ["O", 0.0902, 0.7868, 0.8678], ["O", 0.7514, 0.0911, 0.9102], ["O", 0.6442, 0.308, 0.6353], ["Mg", 0.3706, 0.8446, 0.9382], ["Ta", 0.7769, 0.4919, 0.8289], ["O", 0.8604, 0.8644, 0.7602], ["O", 0.4792, 0.015, 0.6347], ["Ta", 0.6808, 0.4622, 0.9058], ["O", 0.5982, 0.3404, 0.8248], ["O", 0.5191, 0.0677, 0.7947], ["Ta", 0.4648, 0.1452, 0.8215], ["O", 0.0826, 0.093, 0.7837], ["O", 0.4998, 0.9941, 0.7351], ["O", 0.0297, 0.3188, 0.6884], ["O", 0.8727, 0.0108, 0.6805], ["O", 0.2186, 0.582, 0.8524], ["Mg", 0.1655, 0.6445, 0.7729], ["O", 0.3148, 0.1979, 0.7429], ["Ta", 0.5147, 0.1658, 0.6573], ["O", 0.9759, 0.2392, 0.8461], ["O", 0.8866, 0.1953, 0.7807], ["O", 0.9338, 0.472, 0.8426], ["Ta", 0.3279, 0.8283, 0.7124]]}, "structure_after_r2scan": {"lattice_angstrom": [[9.567, 5.524, 0.0], [-9.567, 5.524, 0.0], [0.0, 0.0, 47.041]], "sites_fractional": [["Ga", 0.9972, 0.4996, 0.5956], ["Ga", 0.1663, 0.8379, 0.5932], ["Ga", 0.9999, 0.001, 0.5964], ["Ga", 0.1684, 0.3331, 0.5969], ["Ga", 0.3327, 0.6676, 0.5963], ["Ga", 0.3354, 0.1676, 0.5959], ["Ga", 0.5012, 0.4998, 0.595], ["Ga", 0.6668, 0.8369, 0.5937], ["Ga", 0.4989, 0.0005, 0.5961], ["Ga", 0.6659, 0.3323, 0.5966], ["Ga", 0.8341, 0.672, 0.5978], ["Ga", 0.8378, 0.1681, 0.5974], ["N", 0.1659, 0.6674, 0.5821], ["N", 0.3347, 0.0029, 0.5817], ["N", 0.168, 0.1672, 0.583], ["N", 0.3329, 0.5012, 0.5832], ["N", 0.4975, 0.8338, 0.5827], ["N", 0.5018, 0.3336, 0.582], ["N", 0.6662, 0.6677, 0.5827], ["N", 0.8351, 0.0033, 0.5818], ["N", 0.6701, 0.1668, 0.5834], ["N", 0.8306, 0.5024, 0.5839], ["N", 0.998, 0.835, 0.582], ["N", 0.0038, 0.3364, 0.5831], ["Ga", 0.1666, 0.6664, 0.541], ["Ga", 0.3339, 0.001, 0.5407], ["Ga", 0.1668, 0.1665, 0.5415], ["Ga", 0.3328, 0.4999, 0.5415], ["Ga", 0.4992, 0.8334, 0.5411], ["Ga", 0.5004, 0.333, 0.541], ["Ga", 0.667, 0.6666, 0.5412], ["Ga", 0.8343, 0.0013, 0.541], ["Ga", 0.6677, 0.1667, 0.5417], ["Ga", 0.8326, 0.5007, 0.5418], ["Ga", 0.9989, 0.8335, 0.541], ["Ga", 0.0007, 0.3335, 0.5415], ["N", 0.0, 0.5, 0.5276], ["N", 0.1667, 0.8333, 0.5276], ["N", 0.0, 0.0, 0.5276], ["N", 0.1667, 0.3333, 0.5276], ["N", 0.3333, 0.6667, 0.5276], ["N", 0.3333, 0.1667, 0.5276], ["N", 0.5, 0.5, 0.5276], ["N", 0.6667, 0.8333, 0.5276], ["N", 0.5, 0.0, 0.5276], ["N", 0.6667, 0.3333, 0.5276], ["N", 0.8333, 0.6667, 0.5276], ["N", 0.8333, 0.1667, 0.5276], ["Ga", 0.0, 0.5, 0.486], ["Ga", 0.1667, 0.8333, 0.486], ["Ga", 0.0, 0.0, 0.486], ["Ga", 0.1667, 0.3333, 0.486], ["Ga", 0.3333, 0.6667, 0.486], ["Ga", 0.3333, 0.1667, 0.486], ["Ga", 0.5, 0.5, 0.486], ["Ga", 0.6667, 0.8333, 0.486], ["Ga", 0.5, 0.0, 0.486], ["Ga", 0.6667, 0.3333, 0.486], ["Ga", 0.8333, 0.6667, 0.486], ["Ga", 0.8333, 0.1667, 0.486], ["N", 0.1667, 0.6667, 0.4724], ["N", 0.3333, 1.0, 0.4724], ["N", 0.1667, 0.1667, 0.4724], ["N", 0.3333, 0.5, 0.4724], ["N", 0.5, 0.8333, 0.4724], ["N", 0.5, 0.3333, 0.4724], ["N", 0.6667, 0.6667, 0.4724], ["N", 0.8333, 1.0, 0.4724], ["N", 0.6667, 0.1667, 0.4724], ["N", 0.8333, 0.5, 0.4724], ["N", 0.0, 0.8333, 0.4724], ["N", 1.0, 0.3333, 0.4724], ["Ga", 0.1667, 0.6667, 0.4308], ["Ga", 0.3333, 1.0, 0.4308], ["Ga", 0.1667, 0.1667, 0.4308], ["Ga", 0.3333, 0.5, 0.4308], ["Ga", 0.5, 0.8333, 0.4308], ["Ga", 0.5, 0.3333, 0.4308], ["Ga", 0.6667, 0.6667, 0.4308], ["Ga", 0.8333, 1.0, 0.4308], ["Ga", 0.6667, 0.1667, 0.4308], ["Ga", 0.8333, 0.5, 0.4308], ["Ga", 0.0, 0.8333, 0.4308], ["Ga", 1.0, 0.3333, 0.4308], ["N", 0.0, 0.5, 0.4172], ["N", 0.1667, 0.8333, 0.4172], ["N", 0.0, 0.0, 0.4172], ["N", 0.1667, 0.3333, 0.4172], ["N", 0.3333, 0.6667, 0.4172], ["N", 0.3333, 0.1667, 0.4172], ["N", 0.5, 0.5, 0.4172], ["N", 0.6667, 0.8333, 0.4172], ["N", 0.5, 0.0, 0.4172], ["N", 0.6667, 0.3333, 0.4172], ["N", 0.8333, 0.6667, 0.4172], ["N", 0.8333, 0.1667, 0.4172], ["Ga", 0.0, 0.5, 0.3756], ["Ga", 0.1667, 0.8333, 0.3756], ["Ga", 0.0, 0.0, 0.3756], ["Ga", 0.1667, 0.3333, 0.3756], ["Ga", 0.3333, 0.6667, 0.3756], ["Ga", 0.3333, 0.1667, 0.3756], ["Ga", 0.5, 0.5, 0.3756], ["Ga", 0.6667, 0.8333, 0.3756], ["Ga", 0.5, 0.0, 0.3756], ["Ga", 0.6667, 0.3333, 0.3756], ["Ga", 0.8333, 0.6667, 0.3756], ["Ga", 0.8333, 0.1667, 0.3756], ["N", 0.1667, 0.6667, 0.362], ["N", 0.3333, 1.0, 0.362], ["N", 0.1667, 0.1667, 0.362], ["N", 0.3333, 0.5, 0.362], ["N", 0.5, 0.8333, 0.362], ["N", 0.5, 0.3333, 0.362], ["N", 0.6667, 0.6667, 0.362], ["N", 0.8333, 1.0, 0.362], ["N", 0.6667, 0.1667, 0.362], ["N", 0.8333, 0.5, 0.362], ["N", 0.0, 0.8333, 0.362], ["N", 1.0, 0.3333, 0.362], ["H", 0.3333, 1.0, 0.3403], ["H", 0.1667, 0.1667, 0.3403], ["H", 0.3333, 0.5, 0.3403], ["H", 0.5, 0.8333, 0.3403], ["H", 0.6667, 0.6667, 0.3403], ["H", 0.6667, 0.1667, 0.3403], ["H", 0.8333, 0.5, 0.3403], ["H", 0.0, 0.8333, 0.3403], ["H", 1.0, 0.3333, 0.3403], ["Ga", 0.0021, 0.4989, 0.0013], ["Ga", 0.1705, 0.8346, 0.9998], ["Ga", 0.9966, 0.003, 0.9979], ["Ga", 0.1679, 0.3364, 0.0024], ["Ga", 0.334, 0.6641, 0.9999], ["Ga", 0.3333, 0.1639, 0.999], ["Ga", 0.4978, 0.4972, 0.0012], ["Ga", 0.6646, 0.8282, 0.9994], ["Ga", 0.5028, 0.9986, 0.0022], ["Ga", 0.6656, 0.3285, 0.0003], ["Ga", 0.8387, 0.6678, 0.0019], ["Ga", 0.8315, 0.1652, 0.9997], ["N", 0.1688, 0.6669, 0.0141], ["N", 0.3355, 0.0005, 0.0137], ["N", 0.166, 0.1658, 0.0124], ["N", 0.3341, 0.5007, 0.0153], ["N", 0.5006, 0.8294, 0.014], ["N", 0.4989, 0.3301, 0.0132], ["N", 0.6687, 0.664, 0.0138], ["N", 0.8296, 0.9974, 0.013], ["N", 0.6687, 0.1653, 0.0149], ["N", 0.8331, 0.4968, 0.0136], ["N", 0.0058, 0.8415, 0.0134], ["N", 0.9962, 0.33, 0.0144], ["Ga", 0.1676, 0.6671, 0.0552], ["Ga", 0.3333, 0.0001, 0.0551], ["Ga", 0.1663, 0.1658, 0.0546], ["Ga", 0.3336, 0.5008, 0.0558], ["Ga", 0.5001, 0.8323, 0.0552], ["Ga", 0.4997, 0.3326, 0.0549], ["Ga", 0.6668, 0.6666, 0.0552], ["Ga", 0.8327, 0.9996, 0.0547], ["Ga", 0.6675, 0.1667, 0.0556], ["Ga", 0.8331, 0.4992, 0.0552], ["Ga", 0.0017, 0.8356, 0.0548], ["Ga", 0.9988, 0.3327, 0.0555], ["N", 0.0, 0.5, 0.0688], ["N", 0.1667, 0.8333, 0.0688], ["N", 0.0, 0.0, 0.0688], ["N", 0.1667, 0.3333, 0.0688], ["N", 0.3333, 0.6667, 0.0688], ["N", 0.3333, 0.1667, 0.0688], ["N", 0.5, 0.5, 0.0688], ["N", 0.6667, 0.8333, 0.0688], ["N", 0.5, 0.0, 0.0688], ["N", 0.6667, 0.3333, 0.0688], ["N", 0.8333, 0.6667, 0.0688], ["N", 0.8333, 0.1667, 0.0688], ["Ga", 0.0, 0.5, 0.1104], ["Ga", 0.1667, 0.8333, 0.1104], ["Ga", 0.0, 0.0, 0.1104], ["Ga", 0.1667, 0.3333, 0.1104], ["Ga", 0.3333, 0.6667, 0.1104], ["Ga", 0.3333, 0.1667, 0.1104], ["Ga", 0.5, 0.5, 0.1104], ["Ga", 0.6667, 0.8333, 0.1104], ["Ga", 0.5, 0.0, 0.1104], ["Ga", 0.6667, 0.3333, 0.1104], ["Ga", 0.8333, 0.6667, 0.1104], ["Ga", 0.8333, 0.1667, 0.1104], ["N", 0.1667, 0.6667, 0.124], ["N", 0.3333, 1.0, 0.124], ["N", 0.1667, 0.1667, 0.124], ["N", 0.3333, 0.5, 0.124], ["N", 0.5, 0.8333, 0.124], ["N", 0.5, 0.3333, 0.124], ["N", 0.6667, 0.6667, 0.124], ["N", 0.8333, 1.0, 0.124], ["N", 0.6667, 0.1667, 0.124], ["N", 0.8333, 0.5, 0.124], ["N", 0.0, 0.8333, 0.124], ["N", 1.0, 0.3333, 0.124], ["Ga", 0.1667, 0.6667, 0.1656], ["Ga", 0.3333, 1.0, 0.1656], ["Ga", 0.1667, 0.1667, 0.1656], ["Ga", 0.3333, 0.5, 0.1656], ["Ga", 0.5, 0.8333, 0.1656], ["Ga", 0.5, 0.3333, 0.1656], ["Ga", 0.6667, 0.6667, 0.1656], ["Ga", 0.8333, 1.0, 0.1656], ["Ga", 0.6667, 0.1667, 0.1656], ["Ga", 0.8333, 0.5, 0.1656], ["Ga", 0.0, 0.8333, 0.1656], ["Ga", 1.0, 0.3333, 0.1656], ["N", 0.0, 0.5, 0.1792], ["N", 0.1667, 0.8333, 0.1792], ["N", 0.0, 0.0, 0.1792], ["N", 0.1667, 0.3333, 0.1792], ["N", 0.3333, 0.6667, 0.1792], ["N", 0.3333, 0.1667, 0.1792], ["N", 0.5, 0.5, 0.1792], ["N", 0.6667, 0.8333, 0.1792], ["N", 0.5, 0.0, 0.1792], ["N", 0.6667, 0.3333, 0.1792], ["N", 0.8333, 0.6667, 0.1792], ["N", 0.8333, 0.1667, 0.1792], ["Ga", 0.0, 0.5, 0.2208], ["Ga", 0.1667, 0.8333, 0.2208], ["Ga", 0.0, 0.0, 0.2208], ["Ga", 0.1667, 0.3333, 0.2208], ["Ga", 0.3333, 0.6667, 0.2208], ["Ga", 0.3333, 0.1667, 0.2208], ["Ga", 0.5, 0.5, 0.2208], ["Ga", 0.6667, 0.8333, 0.2208], ["Ga", 0.5, 0.0, 0.2208], ["Ga", 0.6667, 0.3333, 0.2208], ["Ga", 0.8333, 0.6667, 0.2208], ["Ga", 0.8333, 0.1667, 0.2208], ["N", 0.1667, 0.6667, 0.2345], ["N", 0.3333, 1.0, 0.2345], ["N", 0.1667, 0.1667, 0.2345], ["N", 0.3333, 0.5, 0.2345], ["N", 0.5, 0.8333, 0.2345], ["N", 0.5, 0.3333, 0.2345], ["N", 0.6667, 0.6667, 0.2345], ["N", 0.8333, 1.0, 0.2345], ["N", 0.6667, 0.1667, 0.2345], ["N", 0.8333, 0.5, 0.2345], ["N", 0.0, 0.8333, 0.2345], ["N", 1.0, 0.3333, 0.2345], ["H", 0.3333, 1.0, 0.2561], ["H", 0.1667, 0.1667, 0.2561], ["H", 0.3333, 0.5, 0.2561], ["H", 0.5, 0.8333, 0.2561], ["H", 0.6667, 0.6667, 0.2561], ["H", 0.6667, 0.1667, 0.2561], ["H", 0.8333, 0.5, 0.2561], ["H", 0.0, 0.8333, 0.2561], ["H", 1.0, 0.3333, 0.2561], ["Ta", 0.4964, 0.6659, 0.7022], ["Ta", 0.488, 0.6297, 0.7771], ["O", 0.5043, 0.7814, 0.9112], ["O", 0.1889, 0.3343, 0.7498], ["O", 0.9814, 0.0009, 0.6352], ["O", 0.9555, 0.0128, 0.9586], ["O", 0.4647, 0.3387, 0.9096], ["O", 0.1828, 0.3091, 0.6367], ["O", 0.4836, 0.0118, 0.9134], ["O", 0.5877, 0.8519, 0.772], ["O", 0.4716, 0.497, 0.9631], ["Ta", 0.9449, 0.133, 0.9284], ["O", 0.009, 0.3299, 0.9163], ["Ta", 0.7796, 0.9628, 0.7711], ["O", 0.4433, 0.2619, 0.6835], ["O", 0.8208, 0.1631, 0.9593], ["Ta", 0.027, 0.9025, 0.8814], ["O", 0.8841, 0.1913, 0.6352], ["O", 0.6777, 0.8599, 0.6326], ["O", 0.3192, 0.1426, 0.9598], ["O", 0.7661, 0.0242, 0.7318], ["O", 0.1552, 0.3653, 0.9649], ["Ta", 0.8717, 0.3357, 0.7673], ["O", 0.1811, 0.1793, 0.6813], ["O", 0.3028, 0.972, 0.842], ["Ta", 0.5779, 0.9701, 0.8823], ["O", 0.5718, 0.0892, 0.8561], ["Mg", 0.8342, 0.8086, 0.9394], ["O", 0.5062, 0.8512, 0.7002], ["O", 0.3234, 0.5156, 0.9152], ["O", 0.0443, 0.4414, 0.7953], ["O", 0.7626, 0.6341, 0.8212], ["Ta", 0.0615, 0.4091, 0.8331], ["O", 0.4791, 0.4709, 0.6335], ["O", 0.8024, 0.4255, 0.7902], ["Ta", 0.2304, 0.78, 0.8456], ["O", 0.9959, 0.8102, 0.9175], ["O", 0.5188, 0.9929, 0.9636], ["Mg", 0.0393, 0.9244, 0.7558], ["O", 0.6606, 0.6198, 0.9203], ["O", 0.3571, 0.1813, 0.6353], ["O", 0.6572, 0.7921, 0.9602], ["O", 0.1602, 0.8304, 0.6323], ["O", 0.1513, 0.215, 0.9227], ["O", 0.8864, 0.6917, 0.9644], ["O", 0.2133, 0.7491, 0.8067], ["Ta", 0.677, 0.7346, 0.8464], ["O", 0.1548, 0.717, 0.6881], ["O", 0.721, 0.489, 0.8692], ["O", 0.0022, 0.5226, 0.6348], ["O", 0.6722, 0.893, 0.8606], ["Ta", 0.2583, 0.0982, 0.7068], ["O", 0.3018, 0.6306, 0.7149], ["Mg", 0.4003, 0.8638, 0.7776], ["O", 0.6648, 0.7249, 0.6829], ["Ta", 0.0223, 0.675, 0.9391], ["Ta", 0.0121, 0.1057, 0.8212], ["O", 0.0978, 0.9435, 0.7173], ["O", 0.3444, 0.1697, 0.8007], ["O", 0.0091, 0.464, 0.7433], ["Ta", 0.2598, 0.2648, 0.7763], ["O", 0.9323, 0.9974, 0.9027], ["O", 0.8584, 0.5309, 0.9204], ["O", 0.717, 0.2351, 0.7416], ["Ta", 0.6331, 0.0673, 0.7201], ["O", 0.6527, 0.2873, 0.9624], ["O", 0.6384, 0.1468, 0.6845], ["O", 0.1657, 0.6535, 0.9181], ["O", 0.2169, 0.7834, 0.7484], ["O", 0.3946, 0.815, 0.8659], ["O", 0.0761, 0.0328, 0.8481], ["O", 0.5323, 0.6064, 0.8665], ["O", 0.0279, 0.5213, 0.9621], ["O", 0.8465, 0.7869, 0.8674], ["O", 0.3471, 0.6636, 0.9603], ["O", 0.6667, 0.2735, 0.9085], ["Ta", 0.1546, 0.6796, 0.6493], ["O", 0.3084, 0.6707, 0.6358], ["Ta", 0.2994, 0.1848, 0.9227], ["O", 0.3454, 0.9933, 0.6923], ["O", 0.8338, 0.7136, 0.6359], ["Ta", 0.1576, 0.4802, 0.9359], ["Mg", 0.377, 0.633, 0.8798], ["O", 0.1675, 0.2992, 0.8116], ["Ta", 0.3528, 0.3399, 0.6584], ["O", 0.4313, 0.4399, 0.7822], ["Mg", 0.1414, 0.4276, 0.72], ["Ta", 0.001, 0.1791, 0.6624], ["Ta", 0.6476, 0.1451, 0.9386], ["Ta", 0.5124, 0.6424, 0.937], ["O", 0.5487, 0.6376, 0.7373], ["O", 0.8303, 0.9556, 0.8118], ["O", 0.3839, 0.4833, 0.6859], ["Ta", 0.8051, 0.8475, 0.6549], ["O", 0.1853, 0.8194, 0.9609], ["O", 0.5631, 0.6949, 0.8126], ["O", 0.221, 0.0364, 0.8972], ["O", 0.3312, 0.6404, 0.7755], ["O", 0.0776, 0.7679, 0.8653], ["O", 0.746, 0.077, 0.9104], ["O", 0.6462, 0.3045, 0.6357], ["Mg", 0.3661, 0.8359, 0.9386], ["Ta", 0.7639, 0.4729, 0.8292], ["O", 0.8429, 0.8489, 0.7593], ["O", 0.4782, 0.0102, 0.6346], ["Ta", 0.6748, 0.4478, 0.9063], ["O", 0.5885, 0.3178, 0.8279], ["O", 0.5107, 0.0392, 0.797], ["Ta", 0.4568, 0.1223, 0.8225], ["O", 0.0788, 0.0741, 0.7835], ["O", 0.4623, 0.9729, 0.7397], ["O", 0.0323, 0.3148, 0.688], ["O", 0.8766, 0.0079, 0.681], ["O", 0.2087, 0.5635, 0.8518], ["Mg", 0.1428, 0.6137, 0.7728], ["O", 0.3071, 0.1769, 0.7428], ["Ta", 0.5155, 0.1615, 0.6573], ["O", 0.962, 0.2188, 0.8448], ["O", 0.8732, 0.1711, 0.7798], ["O", 0.9252, 0.4581, 0.842], ["Ta", 0.3102, 0.813, 0.7141]]}, "definitions": "The barrier for holes is the channel's valence edge less the insulator's, and that for electrons is the insulator's conduction edge less the channel's. By our own rule, the glass's valence edge passes over one filled level for every 20 anions, which in oxides usually puts it 0.2 to 0.7 eV under the highest, and with nitrogen can put it further. Its conduction edge passes over up to as many empty levels that are spread over fewer than ten atoms.", "run_times": ["r²SCAN and HSE06 on the channel's crystal (4 atoms): 11 s on 16 vCPUs (Intel Xeon).", "melt, quench and vibrations of the glass with PET-MAD, 6 runs (96 atoms): 1,979 to 2,067 s each on 4 vCPUs (AMD EPYC).", "r²SCAN relaxation of the glass in the DFT code, 6 runs (96 atoms): 147 to 316 s each on 16 vCPUs (AMD EPYC).", "levels of the glass in the DFT code, once with HSE06 and twice with dielectric-dependent PBE0, 6 runs (96 atoms): 260 to 437 s each on 16 vCPUs (AMD EPYC, Intel Xeon).", "melt and quench of the insulator on the channel with PET-MAD, 10 runs (289 atoms): 551 to 1,463 s each on 16 vCPUs (AMD EPYC, Intel Xeon).", "r²SCAN relaxation of the stack in the DFT code, 10 runs (379 atoms): 407 to 1,831 s each on 16 vCPUs (Intel Xeon)."]}